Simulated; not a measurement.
{"formula": "Ba2Pd3InSb4", "space_group": "P-4m2", "property": "plasma frequency and Fermi velocity", "method": {"name": "r²SCAN+rVV10", "program": "The DFT code and BoltzTraP2 26.3.1", "known_error": "In our tests on 28 metals, its plasma frequencies missed the measured ones by 13% in the median and were mostly too high, most of all in the magnets Fe and FeSn, at 1.7 and 2.6 times the measured."}, "notes": ["BoltzTraP2 interpolated the bands from 3570 irreducible k-points. The sums over the Fermi surface are at 300 K, without spin–orbit coupling. The plasma frequency is Drude's, unscreened. All electrons are taken to have one mean free path λ, which isn't calculated. Correlations that make electrons heavier are left out."], "structure": {"cell": {"a": 4.774, "c": 11.158}, "sites": [["Ba", "2g", 0, 0.5, 0.2569], ["Pd", "1a", 0, 0, 0], ["Pd", "2g", 0, 0.5, 0.6156], ["In", "1b", 0.5, 0.5, 0], ["Sb", "1c", 0.5, 0.5, 0.5], ["Sb", "1d", 0, 0, 0.5], ["Sb", "2g", 0, 0.5, 0.8562]], "relaxed_in": "r²SCAN+rVV10", "starting_structure": "a calculated one from the Alexandria database"}, "values": {"plasma_frequency_eV": 3.04, "rms_fermi_velocity_1e5_m_per_s": 4.87, "resistivity_times_mean_free_path_1e-16_ohm_m2": 28.3, "lowest_plasma_frequency_eV": 1.73, "highest_plasma_frequency_eV": 3.52, "resistivity_times_mean_free_path_along_best_axis_1e-16_ohm_m2": 21.8, "resistivity_times_mean_free_path_along_worst_axis_1e-16_ohm_m2": 69.1}, "ground_state": {"method": "r²SCAN+rVV10", "program": "dft", "energy_above_hull_meV_per_atom": 48, "magnetic_order": "none"}, "notes_on_the_results": {"notes": ["The plasma frequency is 3.52 eV in the ab plane and 1.73 along c, with a root mean square of 3.04. On their own k-mesh, these sums have 0.38 states per eV and atom at the Fermi level.", "The resistivity times λ is 21.8 × 10⁻¹⁶ Ω m² in the ab plane and 69.1 along c, with a harmonic mean of 28.3."]}, "run_times": {"this_property": ["r²SCAN+rVV10 single point with band energies, 13 runs (10 atoms, 192 k-points): from 12 s (bands at 40 k-points) to 68 s (bands at 320 k-points) on 16 vCPUs, summing to 9.2 min.", "BoltzTraP2, band interpolation and Boltzmann transport, 5 runs (10 atoms): from 4 s (5 bands, 40 irreducible k-points) to 13 s (7 bands, 1,350 irreducible k-points) on 4 vCPUs (Intel Xeon), summing to 31 s.", "BoltzTraP2, band interpolation and Boltzmann transport (10 atoms, 7 bands, 3,570 irreducible k-points): 70 s on 32 vCPUs (AMD EPYC).", "Together these used 3.1 vCPU-hours."]}}